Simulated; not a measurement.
{"formula": "Cd2Zn2Te3Se", "space_group": "C2", "property": "surface energy and band edges", "of": {"face": "(3 0 -1)", "termination": "ZnTe, with Cd2TeSe at 0.10 Å beneath it as cut"}, "method": {"name": "r²SCAN+rVV10 on a slab, with HSE06 for the band edges that are marked so", "program": "dft", "known_error": "In our tests on ten faces, ionisation energies were on average 0.4 eV off in HSE06 and 0.8 in r²SCAN, and up to 1.1 and 1.7 too low (MgO), and seven faces' affinities 0.3 and 0.4 eV off on average, and up to 0.9 and 1.2; the surface energy is untested."}, "notes": ["The cut breaks 3.7 Cd–Te (2.80 to 2.83 Å), 1.8 Zn–Se (2.46 Å) and 1.8 Zn–Te (2.63 Å) bonds per nm², for the two new faces together.", "The slab is bare and stoichiometric. A learned potential (PET-OMat) chose its cut and starting positions, from which r²SCAN+rVV10 relaxed it, with its middle held. A reconstruction may have been missed.", "The remaining notes are on the crystal's structure and ground state.", "The gap in r²SCAN+rVV10 is typically 20 to 30% too narrow, by our tests.", "With spin–orbit coupling a gap in r²SCAN+rVV10 is usually too narrow, so it needn't be nearer the real one than the gap without."], "structure": {"cell": {"a": 13.68, "b": 6.223, "c": 6.215, "beta": 116.54}, "sites": [["Cd", "4c", 0.1208, 0, 0.8609], ["Zn", "4c", 0.12, 0.4766, 0.3829], ["Te", "2a", 0, 0.711, 0], ["Te", "4c", 0.2501, 0.2364, 0.2751], ["Se", "2b", 0, 0.2624, 0.5]], "relaxed_in": "r²SCAN+rVV10", "starting_structure": "a calculated one from the Open Quantum Materials Database", "slab": {"atoms": 64, "thickness_A": 17.4, "surface_cell": {"a": 6.22, "b": 17.52, "gamma": 90.0}}}, "values": {"surface_energy_J_per_m2": 0.42, "ionisation_energy_eV": 5.52, "electron_affinity_eV": 4.2, "ionisation_energy_hse06_eV": 5.76, "electron_affinity_hse06_eV": 4.0, "gap_at_face_eV": 1.31, "tensile_surface_stress_averaged_over_directions_N_per_m": 0.3, "outer_atoms_move_out_from_slab_middle_A": {"Zn": -0.62, "Te": 0.25}}, "ground_state": {"method": "r²SCAN+rVV10", "program": "dft", "energy_above_hull_meV_per_atom": 23, "magnetic_order": "none"}, "notes_on_the_results": {"notes": ["The values leave out spin–orbit coupling, which takes the crystal's gap from 1.31 to 1.10 eV, and can move both band edges."]}, "run_times": {"this_property": ["The learned potential PET-OMat, first guess at the structure, which DFT may not use (8 atoms): 8 s on 4 vCPUs (Intel Xeon).", "The learned potential PET-OMat, screening and relaxations of candidate slabs, 3 runs (at most 128 atoms): from 43 s (1 face) to 4.4 min (15 faces) on 16 vCPUs, summing to 5.9 min.", "r²SCAN+rVV10 relaxation in a fixed cell, 2 runs (40 atoms, 3 k-points, cell with vacuum, 4 steps): 83 s to 2.4 min each on 4 vCPUs (Intel Xeon).", "r²SCAN+rVV10 single point, 5 runs: from 16 s (8 atoms, 54 k-points) to 1.8 min (40 atoms, 8 k-points, cell with vacuum) on 4 vCPUs, summing to 4.5 min.", "r²SCAN+rVV10 relaxation in a fixed cell, 6 runs (cell with vacuum): from 27 s (24 atoms, 9 k-points, 4 steps) to 60 s (64 atoms, 3 k-points, 5 steps) on 16 vCPUs (AMD EPYC), summing to 4.4 min.", "r²SCAN+rVV10 single point, 8 runs (cell with vacuum): from 17 s (24 atoms, 9 k-points) to 71 s (64 atoms, 8 k-points) on 16 vCPUs (AMD EPYC), summing to 5.1 min.", "r²SCAN+rVV10 single point, 4 runs (cell with vacuum): from 29 s (24 atoms, 4 k-points) to 44 s (40 atoms, 2 k-points) on 4 vCPUs (AMD EPYC), summing to 2.5 min.", "r²SCAN+rVV10 single point with band energies, 4 runs (cell with vacuum): from 74 s (40 atoms, 9 k-points, bands at 20 k-points) to 2.9 min (64 atoms, 8 k-points, bands at 14 k-points) on 16 vCPUs (AMD EPYC), summing to 8.2 min.", "r²SCAN+rVV10 single point with band energies, 2 runs (8 atoms, bands at 1 k-point): 11 s (32 k-points) and 16 s (75 k-points) on 4 vCPUs (AMD EPYC).", "HSE06 single point (8 atoms, 75 k-points): 28 s on 16 vCPUs (AMD EPYC).", "HSE06 single point, 4 runs (cell with vacuum): from 46 s (24 atoms, 4 k-points) to 82 s (40 atoms, 2 k-points) on 16 vCPUs (AMD EPYC), summing to 4.1 min.", "Together these used 8.3 vCPU-hours.", "These runs were for 4 cuts of its faces together."]}}